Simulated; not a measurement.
{"property": "hyperfine couplings of a paramagnetic defect, as ESR and ENDOR would see them", "host": "hafnon, HfSiO₄", "formula": "HfSiO4", "defect": "Sb on a site of Hf", "symbol": "Sb_Hf", "charge": -2, "spin_S": "1/2", "method": "Every coupling is calculated by DFT, and not measured, in the plane-wave PAW program VASP 6.6.1 (a patched build), with the tensors as in Szász, Hornos, Marsman and Gali (Phys. Rev. B 88, 075202). Each is under its method's name: the screened hybrid HSE06; DD-PBE0, an unscreened hybrid with a share of 1/ε∞ = 0.269 of exact exchange (with ε∞ from r²SCAN in our DFT code); the meta-GGA r²SCAN; or the GGA PBEsol. With less exact exchange a trapped carrier tends to spread further. The cell has 180 sites, on r²SCAN's lattice from our DFT code, with the Γ point alone, a cutoff of 400 eV and the PAW files Hf_sv, O, Sb_d_GW and Si_GW. The starting structure and the spin came from an earlier search over sites, shapes and spins, in r²SCAN and HSE06 in our DFT code. HSE06 relaxed it at that spin, aiming at forces under 0.05 eV/Å. Each method was then made self-consistent at that one structure and spin, from HSE06's orbitals. The contact term includes VASP's perturbative term for the core's polarisation at O, which VASP finds with a GGA's potential in every method. It leaves out the frozen core's polarisation at Hf, Sb and Si. No quadrupole coupling is given for Hf, as the field gradient there depends too much on the PAW file or on spin–orbit coupling. The calculation is scalar-relativistic, with no spin–orbit coupling, and so has no g shift and no orbital term. It has no vibrations either. Nuclear spins, moments and abundances are from EasySpin's table, after Stone (IAEA INDC(NDS)-0658 and 0650).", "lab_check": "For nuclei other than transition-metal guests' own, the method passed its check against 73 measured couplings of 45 centres: HSE06's median error in a coupling's size was 7%, with 65 within 30%. DD-PBE0's was 7%, r²SCAN's 10% and PBEsol's 19%. HSE06's median error in 16 measured quadrupole couplings' sizes was 8%, and 58 of 71 centres had the point group of their source's model. Signs weren't checked, and many of the measured values were read from abstracts or from others' tables. Another 8 measured centres have no finished calculation.", "known_error": "In tests in HSE06 on a few centres, the largest coupling of the atom with the most spin changed by up to 7% in a cell twice as large (5 centres, in SiC, AlN, Si₃N₄ and HfO₂), by up to 3% with a higher cutoff and finer grids (9 centres), and by under 1% when relaxed further (10). In the first two of those tests, weaker couplings changed by up to 11% and 6%. All of those were at the Γ point. For five more centres in smaller cells of InGaZnO₄, In₂O₃ and ZnO, three of them at a mean-value point, the higher cutoff and finer grids changed none by over 4%. In narrower gaps the spin reaches further, and the errors are larger: for Se⁺ in Si, in PBEsol, 512 sites on a mesh changed the nearest Si's coupling by about 20%, and a weaker one by over a factor of two. Each PAW file was tested on a few small radicals or free ions, against all-electron X2C in PySCF in the same functional, with the coupling's operator by our own code. Each isotope below has VASP's error in a for the worst test with s-like spin, and for the worst with pure p or d spin, whose a comes from polarisation alone, where there was such a test. Those errors are percentages of the all-electron HSE06 value, and a positive one lies on the side away from zero. With p or d spin, much of r²SCAN's and PBEsol's difference from HSE06 in a is this error in the core's treatment, so b and the atoms' spins compare the functionals more fairly. The field gradients weren't tested in that way. Quadrupole couplings of B, Zn, Ga, Ge and In may be somewhat off. Searching 47 defects again, with three times the random moves, found a state that was over 0.1 eV lower at 5 of their 154 stable charges (3%), all in oxides.", "definitions": "Couplings are for H = S·A·I, with the state's whole spin S, and include the sign of the isotope's magnetic moment. The isotropic part a is the contact term. The axial part b is half of the dipolar principal value of largest size, so an axial tensor has a + 2b along its axis and a − b across it. At g = 2, 28.0 MHz splits a line by 1 mT. Vzz is the electric field gradient's principal value of largest size, and η is |Vxx − Vyy|/|Vzz|. In the methods other than HSE06, b and Vzz are from the principal values whose axes lie nearest to HSE06's. An atom's spin is the net spin, in electrons, of all the space that is nearer to it than to any other atom, so a vacancy's is shared among its neighbours. The parts by angular momentum are those within its PAW sphere, which misses much of a diffuse orbital and can take in some of a neighbour's. Places are in Å from the defect's middle. They and the axes are in the Cartesian frame of the primitive cell below. A small v is a vacancy.", "notes": ["In the search this charge was never the lowest, at any Fermi level in the gap, so it would be seen only out of equilibrium, as after light or irradiation."], "structure_in_HSE06": {"in_words": "One Sb lies on an 8-fold site of Hf, with 8 O at 2.25 to 2.64 Å.", "atoms_as_element_x_y_z_spin": ["Sb 0.00 0.00 0.00 0.48", "O 0.00 -2.23 -0.31 0.02", "O -2.23 -0.01 0.31 0.02", "O -0.01 2.23 -0.31 0.02", "O 2.23 0.01 0.31 0.02", "O 0.00 1.40 2.24 0.08", "O 0.00 -1.40 2.24 0.08", "O -1.40 0.00 -2.24 0.08", "O 1.40 0.00 -2.24 0.08"]}, "spin_on_all_atoms_by_element": {"HSE06": {"Hf": 0.07, "O": 0.43, "Sb": 0.48, "Si": 0.03}, "DD-PBE0": {"Hf": 0.06, "O": 0.44, "Sb": 0.48, "Si": 0.02}, "r²SCAN": {"Hf": 0.09, "O": 0.43, "Sb": 0.45, "Si": 0.03}, "PBEsol": {"Hf": 0.13, "O": 0.43, "Sb": 0.39, "Si": 0.04}}, "isotopes": {"¹²¹Sb": {"I": "5/2", "γ/2π_MHz/T": 10.255, "Q_barn": -0.543, "natural_abundance_percent": 57.21, "tests_on_radicals": {"with s-like spin": {"all_electron_a_in_HSE06_MHz": 2781, "VASP's_error_percent": {"HSE06": 3, "r²SCAN": -2, "PBEsol": 7}}, "with pure p spin": {"all_electron_a_in_HSE06_MHz": -213, "VASP's_error_percent": {"HSE06": 0, "r²SCAN": 128, "PBEsol": -37}}, "VASP's_error_in_b_in_HSE06_percent": 0}}, "¹⁷O": {"I": "5/2", "γ/2π_MHz/T": -5.774, "Q_barn": -0.0256, "natural_abundance_percent": 0.038, "tests_on_radicals": {"with s-like spin": {"all_electron_a_in_HSE06_MHz": -275, "VASP's_error_percent": {"HSE06": 3, "r²SCAN": 15, "PBEsol": 6}}, "with pure p spin": {"all_electron_a_in_HSE06_MHz": -58.8, "VASP's_error_percent": {"HSE06": 5, "r²SCAN": 69, "PBEsol": 19}}, "VASP's_error_in_b_in_HSE06_percent": 2}}, "¹⁷⁷Hf": {"I": "7/2", "γ/2π_MHz/T": 1.728, "Q_barn": 3.37, "natural_abundance_percent": 18.6, "tests_on_radicals": {"with pure d spin": "none", "with s-like spin": {"all_electron_a_in_HSE06_MHz": 511, "VASP's_error_percent": {"HSE06": 10, "r²SCAN": 10, "PBEsol": 12}}, "VASP's_error_in_b_in_HSE06_percent": -7}}, "²⁹Si": {"I": "1/2", "γ/2π_MHz/T": -8.465, "natural_abundance_percent": 4.6832, "tests_on_radicals": {"with s-like spin": {"all_electron_a_in_HSE06_MHz": -416, "VASP's_error_percent": {"HSE06": 1, "r²SCAN": -5, "PBEsol": 2}}, "with pure p spin": {"all_electron_a_in_HSE06_MHz": -145, "VASP's_error_percent": {"HSE06": 3, "r²SCAN": -15, "PBEsol": 8}}, "VASP's_error_in_b_in_HSE06_percent": -1}}}, "about_the_shells": "No symmetry was imposed on the runs. The approximate point group has those of the crystal's operations that keep the nearby atoms within 0.07 Å (0.2 Å in a flexible network, if its bonds match), and the main spins and their couplings within 15%, in HSE06 or on a mesh if one was run. Spins and tensors are averaged over it, since the supercell and its k-point often have less symmetry than the defect. Where they split like nuclei by more than that, the group found is too low. A shell is the nuclei of one element that lie about as far from the defect's middle and whose principal values match within about 5% of the largest, by symmetry or by chance. Its values are their mean, and its place, neighbours and axis are those of one of them. Only the defect's own atoms, those with the most spin and the most strongly coupled are given, and none that lies nearly as close to the defect's image in the next cell. The values are for one frozen structure, whose spin can be gathered on fewer atoms than ESR finds. A real centre that hops or tunnels between like distortions shows their average, and one on another of the host's sites may differ.", "approximate_point_group": "D2d", "shells": [{"nucleus": "¹²¹Sb", "count": 1, "role": "the defect's own and the one with the most spin in HSE06", "place_Å": "0.00 0.00 0.00", "neighbours": "4 O at 2.25 Å", "spin_on_each_atom": {"HSE06": 0.476, "DD-PBE0": 0.48, "r²SCAN": 0.453, "PBEsol": 0.39}, "spin_in_its_sphere_in_HSE06": {"s": -0.004, "p": 0.414, "d": 0.004}, "isotropic_a_MHz": {"HSE06": -754, "DD-PBE0": -754, "r²SCAN": -1170, "PBEsol": -343}, "axial_b_MHz": {"HSE06": 622, "DD-PBE0": 629, "r²SCAN": 595, "PBEsol": 508}, "principal_values_in_HSE06_MHz": [-1376, -1376, 491], "axis_of_b_in_HSE06": "0.00 0.00 1.00", "quadrupole_coupling_eQVzz/h_MHz": {"HSE06": 1071, "DD-PBE0": 1085, "r²SCAN": 1017, "PBEsol": 851}, "η_in_HSE06": 0.0}, {"nucleus": "¹⁷O", "count": 4, "place_Å": "0.00 1.40 2.24", "from_the_nearest_atom_with_the_most_spin_Å": 2.64, "neighbours": "1 Si at 1.61 Å and 1 Hf at 2.03 Å", "spin_on_each_atom": {"HSE06": 0.081, "DD-PBE0": 0.081, "r²SCAN": 0.079, "PBEsol": 0.074}, "spin_in_its_sphere_in_HSE06": {"s": 0.01, "p": 0.039}, "isotropic_a_MHz": {"HSE06": -93.0, "DD-PBE0": -93.2, "r²SCAN": -95.8, "PBEsol": -89.6}, "core's_part_of_a_in_HSE06_MHz": 5.37, "axial_b_MHz": {"HSE06": -8.73, "DD-PBE0": -8.85, "r²SCAN": -8.53, "PBEsol": -7.41}, "principal_values_in_HSE06_MHz": [-110, -84.3, -84.2], "axis_of_b_in_HSE06": "0.00 0.65 0.76", "quadrupole_coupling_eQVzz/h_MHz": {"HSE06": -4.0, "DD-PBE0": -4.01, "r²SCAN": -3.73, "PBEsol": -3.49}, "η_in_HSE06": 0.14}, {"nucleus": "¹⁷O", "count": 4, "place_Å": "2.23 0.01 0.31", "from_the_nearest_atom_with_the_most_spin_Å": 2.25, "neighbours": "1 Si at 1.61 Å, 1 Hf at 2.13 Å and 1 Sb at 2.25 Å", "spin_on_each_atom": {"HSE06": 0.019, "DD-PBE0": 0.019, "r²SCAN": 0.018, "PBEsol": 0.019}, "spin_in_its_sphere_in_HSE06": {"s": 0.001, "p": 0.001}, "isotropic_a_MHz": {"HSE06": -6.08, "DD-PBE0": -5.81, "r²SCAN": -8.38, "PBEsol": -11.1}, "core's_part_of_a_in_HSE06_MHz": 0.17, "axial_b_MHz": {"HSE06": -1.01, "DD-PBE0": -1.05, "r²SCAN": -1.03, "PBEsol": -0.91}, "principal_values_in_HSE06_MHz": [-8.09, -5.13, -5.02], "axis_of_b_in_HSE06": "0.71 0.00 -0.70", "quadrupole_coupling_eQVzz/h_MHz": {"HSE06": -3.02, "DD-PBE0": -3.03, "r²SCAN": -2.86, "PBEsol": -2.77}, "η_in_HSE06": 0.8}, {"nucleus": "¹⁷⁷Hf", "count": 4, "place_Å": "3.30 0.00 -1.53", "from_the_nearest_atom_with_the_most_spin_Å": 3.64, "neighbours": "8 O at 2.03 to 2.39 Å", "spin_on_each_atom": {"HSE06": 0.014, "DD-PBE0": 0.013, "r²SCAN": 0.017, "PBEsol": 0.02}, "spin_in_its_sphere_in_HSE06": {"d": 0.015}, "isotropic_a_MHz": {"HSE06": -4.25, "DD-PBE0": -4.09, "r²SCAN": -6.03, "PBEsol": -4.72}, "axial_b_MHz": {"HSE06": -0.65, "DD-PBE0": -0.63, "r²SCAN": -0.67, "PBEsol": -0.91}, "principal_values_in_HSE06_MHz": [-5.54, -4.21, -3.01]}, {"nucleus": "²⁹Si", "count": 2, "place_Å": "0.00 0.00 -3.03", "from_the_nearest_atom_with_the_most_spin_Å": 3.03, "neighbours": "4 O at 1.61 to 1.65 Å", "spin_on_each_atom": {"HSE06": 0.011, "DD-PBE0": 0.011, "r²SCAN": 0.011, "PBEsol": 0.016}, "spin_in_its_sphere_in_HSE06": {"s": -0.001, "p": -0.003, "d": -0.001}, "isotropic_a_MHz": {"HSE06": 4.32, "DD-PBE0": 5.21, "r²SCAN": 1.54, "PBEsol": -5.21}, "axial_b_MHz": {"HSE06": -0.17, "DD-PBE0": -0.15, "r²SCAN": -0.21, "PBEsol": -0.51}, "principal_values_in_HSE06_MHz": [4.57, 4.43, 3.98], "axis_of_b_in_HSE06": "0.00 0.00 1.00"}, {"nucleus": "¹⁷O", "count": 4, "place_Å": "0.00 -1.22 -4.13", "from_the_nearest_atom_with_the_most_spin_Å": 4.31, "neighbours": "1 Si at 1.65 Å and 2 Hf at 2.08 to 2.21 Å", "spin_on_each_atom": {"HSE06": 0.002, "DD-PBE0": 0.002, "r²SCAN": 0.002, "PBEsol": 0.003}, "spin_in_its_sphere_in_HSE06": {"p": 0.001}, "isotropic_a_MHz": {"HSE06": -3.11, "DD-PBE0": -3.02, "r²SCAN": -3.4, "PBEsol": -4.45}, "core's_part_of_a_in_HSE06_MHz": 0.08, "axial_b_MHz": {"HSE06": -0.34, "DD-PBE0": -0.34, "r²SCAN": -0.34, "PBEsol": -0.4}, "principal_values_in_HSE06_MHz": [-3.8, -2.78, -2.76], "axis_of_b_in_HSE06": "0.00 0.42 0.91", "quadrupole_coupling_eQVzz/h_MHz": {"HSE06": 3.01, "DD-PBE0": 3.0, "r²SCAN": 2.79, "PBEsol": 2.73}, "η_in_HSE06": 0.68}, {"nucleus": "²⁹Si", "count": 4, "place_Å": "3.35 0.00 1.48", "from_the_nearest_atom_with_the_most_spin_Å": 3.66, "neighbours": "4 O at 1.61 to 1.63 Å", "spin_on_each_atom": {"HSE06": 0.0, "DD-PBE0": 0.0, "r²SCAN": 0.0, "PBEsol": 0.001}, "isotropic_a_MHz": {"HSE06": 1.43, "DD-PBE0": 1.42, "r²SCAN": 1.65, "PBEsol": 0.98}, "axial_b_MHz": {"HSE06": -0.2, "DD-PBE0": -0.2, "r²SCAN": -0.21, "PBEsol": -0.23}, "principal_values_in_HSE06_MHz": [1.67, 1.59, 1.03], "axis_of_b_in_HSE06": "1.00 0.00 0.07"}], "agreement_between_methods": {"about": "Each is against HSE06. The overlap is 1 − Σ|s − s′|/Σ(|s| + |s′|) over all atoms, and is 1 where their spins are the same. The counts and the mean are over the shells above that have a principal value of 5 MHz or more in HSE06, and the mean is of the changes' sizes, in the principal value whose axis lies nearest to that of HSE06's largest. DD-PBE0 has nearly HSE06's share of exact exchange in this host, so their agreement is little test.", "DD-PBE0": {"overlap_of_the_atoms'_spins": 0.99, "shells_with_the_same_sign_of_a": "4 of 4", "same_strongest_shell": true, "mean_change_in_the_largest_principal_value_percent": 2}, "r²SCAN": {"overlap_of_the_atoms'_spins": 0.96, "shells_with_the_same_sign_of_a": "4 of 4", "same_strongest_shell": true, "mean_change_in_the_largest_principal_value_percent": 23}, "PBEsol": {"overlap_of_the_atoms'_spins": 0.89, "shells_with_the_same_sign_of_a": "4 of 4", "same_strongest_shell": true, "mean_change_in_the_largest_principal_value_percent": 30}}, "host_crystal": {"space_group": "I4_1/amd", "primitive_cell_Å": ["3.2906 3.2906 2.9854", "-3.2906 -3.2906 2.9854", "3.2906 -3.2906 -2.9854"], "supercell_matrix": [[3, 1, 1], [-1, 0, 2], [-2, -3, -2]], "nearest_image_Å": 13.7}, "run_times": ["a rough start in PBEsol or PBEsol+U, an HSE06 relaxation, and the couplings in HSE06 and then in the three other methods, in VASP (180 atoms): 13,181 s on 16 vCPUs (AMD EPYC)."]}